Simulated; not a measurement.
{"formula": "Na3Hg2RhO6", "space_group": "C2/m", "property": "magnetic ground state among collinear orders", "method": {"name": "r²SCAN", "program": "dft", "known_error": "On insulators without a U in our tests, it told rightly whether a magnet has a net moment or is an antiferromagnet in 124 of 135, missed measured ordered moments by 0.4 μB on average, and gave an order to 9 of 22 that really have none. Its competing phases and elements may have used any of our builds. Put on one zero, their energies agreed within 0.13 meV per atom in nine of ten, but about one magnetic run in fifty ended in another state."}, "notes": ["The moments are spins alone, and a site's is that within a sphere whose radius is about 0.4 of its atom's shortest bond. That holds only a third to three quarters of a 4d or 5d ion's spin.", "A label such as O1 counts that element's sites, in the structure's order.", "The values with spin–orbit coupling rest on a further run, with no atom moved and the spins started along c. All the others leave it out.", "The magnetic orders were compared without spin–orbit coupling, which is strong on Rh, and can change which is lowest."], "caution": "Some of these results are doubtful; see the notes after them.", "values": {"magnetic_order": "antiferromagnetic", "kind_of_order_is_decided_in_this_method": true, "net_moment_μB_per_formula_unit": 0.0, "site_moments_μB": {"Hg": [0.03, -0.03], "Rh": [0.84, -0.84], "O1": [0.15, -0.15], "O2": [0.13, -0.13]}, "with_spin_orbit": {"sizes_of_spin_moments_μB": {"Rh": 0.83}}, "without_it_on_the_same_k_points": {"sizes_of_spin_moments_μB": {"Rh": 0.85}}, "list_of_orders": [{"order": "the ground state's order (spins opposed in all of the Rh–Rh pairs at 5.68 Å and none at 5.78 Å)", "energy_meV_per_magnetic_atom": -5.1}, {"order": "parallel spins", "energy_meV_per_magnetic_atom": 0}, {"order": "spins opposed in all of the Rh–Rh pairs at 5.68 Å and 1/4 at 5.78 Å", "energy_meV_per_magnetic_atom": 19.4}, {"order": "spins opposed in all of the Rh–Rh pairs at 5.68 Å and half at 5.78 Å", "energy_meV_per_magnetic_atom": 53}]}, "structure": {"cell": {"a": 5.926, "b": 9.923, "c": 5.675, "beta": 113.23}, "sites": [["Na", "2a", 0, 0, 0], ["Na", "4g", 0, 0.3319, 0], ["Hg", "4h", 0, 0.1694, 0.5], ["Rh", "2d", 0, 0.5, 0.5], ["O", "4i", 0.2874, 0, 0.6922], ["O", "8j", 0.2076, 0.3571, 0.727]], "relaxed_in": "r²SCAN", "starting_structure": "a calculated one from the Alexandria database"}, "ground_state": {"method": "r²SCAN", "program": "dft", "energy_above_hull_meV_per_atom": 59}, "notes_on_the_results": {"notes": ["By their coarse meshes of k-points, the list's energies can be several meV off.", "Spins are opposed in all of the Rh–Rh pairs at 5.68 Å and in none at 5.78 Å. The spins form alternating (001) layers, 5.2 Å apart.", "This is the lowest state found from eight collinear starts. The list's distances and energies, per Rh, are from rougher runs with fewer k-points, on the structure relaxed from parallel spins. With the full k-points, and relaxed only where that promised a gain, this state lies 5.1 meV per Rh below parallel spins. Relaxing this order promised next to no gain, so its structure is the one to which the parallel start relaxed. The list leaves out further states, from +60 up.", "Without a U, the gap in r²SCAN of a compound with moments on an open d shell can be several times too narrow."]}}